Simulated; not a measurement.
{"material": "amorphous Ta₆₆Nb₂₀Si₇Zr₇ oxide", "family": "amorphous high-κ oxides", "design": {"base": "Ta", "second": "Zr", "second_percent": 7, "third": "Nb", "third_percent": 20, "fourth": "Si", "fourth_percent": 7, "nitrogen": 0}, "nominal_atomic_percent": {"Nb": 5.83, "O": 70.85, "Si": 2.04, "Ta": 19.24, "Zr": 2.04}, "method": "The learned potential PET-MAD-S 1.6 cooled 6 melts of about 102 atoms (starting temperature 4200 to 4500 K) at 92 to 98 K/ps, with its pressure corrected to DFT's, to 45% of their starting temperature, and then to 300 K in a few ps. r²SCAN+rVV10 then relaxed each glass's atoms and volume at 0 K. Springs kept the hot anions from pairing. So fast a quench leaves more disorder than a real glass has, and the composition may really crystallise or unmix. VASP then calculated the cells in r²SCAN+rVV10 at one k-point, without spin. A cell counts as relaxed if no force is over 0.15 eV/Å. A learned potential proposes how the ions follow a strain or a field, and directions in which it slides are pinned. That can leave one cell's modulus a fifth too high. The moduli are Voigt's averages, an upper bound. Neighbours are counted within 1.32 times the cation's usual distance to its three nearest anions, and their means are over the cations. The mean bond length averages each kind of bond's median. The formation energy is from the elements' crystals and molecules, whose runs had their own cutoff and k-meshes, with no correction. The electrons' responses are plain r²SCAN's. The spectrum is of independent electrons on a finer mesh, with the empty bands raised by HSE06's shift. Tauc's line is fitted where α is 30,000 to 200,000 per cm, and no gap is given where it ends well below the cells' lowest transitions. The index is at 633 nm, from ε∞ in a finite field, with that spectrum's dispersion.", "check_against_measurements": {"summary": "Against measurements on dense films and bulk glasses of oxides and oxynitrides, this method's mean error, and its root-mean-square error in a change, were: density 1% low and 5% (45 cases); Young's modulus 18% low and 21% (29 cases); index 1% high and 3% (34 cases); dielectric constant κ 3% low and 37% (76 cases); Tauc gap 13% low and 23% (31 cases, and 1 with no value). Over amorphous materials of all sorts, they were 1% high and 2% for 50 bond lengths, and 1% high and 13% for 53 coordination numbers. No formation energy or thermal conductivity was compared.", "properties": {"density": {"bar": "met", "least_change_taken_as_resolved": "12%"}, "Young's modulus": {"bar": "missed, with an error in a change of 21% (23% among films), against a bar of 11% and 64% for predicting no change", "least_change_taken_as_resolved": "26%"}, "refractive index": {"bar": "missed, with an error in a change of 4.1% among films, against a bar of 3.5% and 19% for predicting no change", "least_change_taken_as_resolved": "7%"}, "dielectric constant κ": {"bar": "missed, with an error in a change of 37% (45% among films), against a bar of 15% and 90% for predicting no change", "least_change_taken_as_resolved": "57%"}, "Tauc gap": {"bar": "missed, with an error in a change of 23%, against a bar of 9% and 39% for predicting no change", "least_change_taken_as_resolved": "26%"}, "mean bond length": {"bar": "missed, with an error in a change of 2.7% among films, against a bar of 2% and 22% for predicting no change", "least_change_taken_as_resolved": "4%"}, "mean coordination number": {"bar": "missed, with an error in a change of 13% (15% among films), against a bar of 10% and 69% for predicting no change", "least_change_taken_as_resolved": "17%"}}}, "density_g_per_cm3": {"mean": 6.084, "standard_error": 0.051, "cells": 6}, "youngs_modulus_gpa": {"mean": 82.793, "standard_error": 4.471, "cells": 6}, "refractive_index": {"mean": 2.046, "standard_error": 0.015, "cells": 4}, "static_dielectric_constant": {"mean": 17.261, "standard_error": 1.496, "cells": 4}, "tauc_gap_ev": {"mean": 4.362, "standard_error": 0.059, "cells": 4}, "mean_coordination": {"mean": 5.522, "standard_error": 0.073, "cells": 6}, "mean_bond_length_angstrom": {"mean": 1.95, "standard_error": 0.005, "cells": 6}, "formation_energy_ev_per_atom": {"mean": -3.012, "standard_error": 0.002, "cells": 6}, "reuss_lower_bound_on_youngs_modulus_gpa": 70.443, "neighbours": {"Nb": {"O": {"number": 5.639, "median_distance_angstrom": 1.969}}, "O": {"Nb": {"number": 0.469, "median_distance_angstrom": 1.969}, "Si": {"number": 0.111, "median_distance_angstrom": 1.626}, "Ta": {"number": 1.524, "median_distance_angstrom": 1.952}, "Zr": {"number": 0.166, "median_distance_angstrom": 2.098}}, "Si": {"O": {"number": 4.0, "median_distance_angstrom": 1.626}}, "Ta": {"O": {"number": 5.593, "median_distance_angstrom": 1.952}}, "Zr": {"O": {"number": 6.0, "median_distance_angstrom": 2.098}}}, "spectrum": {"note": "Near and below the gap it includes the defect states that so fast a quench leaves.", "photon_energy_ev": [3.4, 3.9, 4.4, 4.9, 5.4, 5.9, 6.4, 6.9, 7.4], "epsilon_2": [0.0, 0.0, 0.021, 0.565, 1.887, 3.553, 4.851, 5.19, 4.9]}, "notes_on_the_results": {"remarks": ["HSE06's highest filled and lowest empty levels at Γ, which may be a defect's, lie 4.39, 4.43, 4.45, 4.55 eV apart in the cells. It puts the six levels on each side of the gap 1.07 eV further apart, on average, than r²SCAN does.", "Tauc's line is fitted to the cells' mean r²SCAN spectrum of independent electrons, raised by that much, where α is 30,000 to 200,000 cm⁻¹. α first reaches 10,000 cm⁻¹ at 4.60 eV and 100,000 cm⁻¹ at 5.15 eV.", "The cells' own indices are 2.065, 2.076, 2.011, 2.031, and those cells' mean density is 6.120 g/cm³."]}, "run_times": ["melt and quench on the learned potential PET-MAD-S 1.6 (with VASP's single points, to correct its pressure), 6 runs (96 to 103 atoms): 6,066 to 8,705 s each on 4 vCPUs (AMD EPYC).", "r²SCAN+rVV10 relaxation in VASP, 6 runs (96 to 103 atoms): 349 to 2,021 s each on 16 vCPUs (AMD EPYC, Intel Xeon).", "r²SCAN response to a field in VASP, 4 runs (96 to 103 atoms): 1,485 to 3,890 s each on 16 vCPUs (AMD EPYC, Intel Xeon).", "r²SCAN response to a field in VASP (again, by damped steps, as the Born charges had missed their sum rule), 2 runs (103 atoms): 2,934 to 4,761 s each on 16 vCPUs (AMD EPYC).", "r²SCAN+rVV10 force constants in VASP, 4 runs (96 to 103 atoms): 326 to 1,117 s each on 16 vCPUs (AMD EPYC, Intel Xeon).", "r²SCAN+rVV10 elastic constants in VASP, 6 runs (96 to 103 atoms): 534 to 2,437 s each on 16 vCPUs (AMD EPYC, Intel Xeon).", "HSE06 levels in VASP, 4 runs (96 to 103 atoms): 254 to 426 s each on 16 vCPUs (AMD EPYC, Intel Xeon).", "r²SCAN optical spectrum in VASP, 4 runs (96 to 103 atoms): 497 to 1,104 s each on 16 vCPUs (AMD EPYC, Intel Xeon)."]}